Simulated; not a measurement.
{"formula": "Sr5CaAl2O8F2", "space_group": "Fmm2", "property": "point defect", "of": {"defect": "S on F's site"}, "method": {"name": "HSE06 supercell at one k-point, with the atoms held where r²SCAN left them after a search in PBEsol, and corrected for its size", "program": "VASP 6.6.1, with our DFT code for the band gap and the permittivities, and pydefect 0.10.1 for the correction"}, "notes": ["Charges from +3 to −1 were calculated, in a supercell of 72 atoms whose images lie 9.5 Å apart. There, at one mean-value k-point, away from Γ, VASP relaxed 19 defect structures with PBEsol, and then, with r²SCAN, the best at each charge that the defect held. A relaxation stops, often at its first step in the second functional, once it is predicted to gain under 4 meV more in the first or 8 meV in the second, and that gain is counted. One that runs out of steps may have up to 50 meV left. The size correction (after Kumagai and Oba) uses a static permittivity of 16.1 to 17.1 by axis.", "Only the nearest neighbours are listed, so longer bonds may be left out.", "The remaining notes are on the crystal's structure and ground state.", "The gap in r²SCAN is typically 20 to 30% too narrow, by our tests."], "caution": "Some of these results are doubtful; see the notes after them.", "structure": {"cell": {"a": 9.514, "b": 11.077, "c": 9.41}, "sites": [["Sr", "4a", 0, 0, 0], ["Sr", "8b", 0.25, 0.25, 0.0903], ["Sr", "8d", 0.1678, 0, 0.3359], ["Ca", "4a", 0, 0, 0.6623], ["Al", "8c", 0, 0.2497, 0.3366], ["O", "8c", 0, 0.1471, 0.4831], ["O", "8c", 0, 0.1466, 0.1934], ["O", "16e", 0.1418, 0.1473, 0.8327], ["F", "8d", 0.2441, 0, 0.5872]], "relaxed_in": "r²SCAN", "starting_structure": "a calculated one from the Materials Project"}, "values": {"host_band_gap_eV": 5.99, "stable_charges": [3, 1, -1], "transition_levels": [{"charges": "+3/+1", "above_valence_band_eV": 0.97, "below_conduction_band_eV": 5.03}, {"charges": "+1/-1", "above_valence_band_eV": 1.35, "below_conduction_band_eV": 4.64}]}, "ground_state": {"method": "r²SCAN", "program": "our DFT code", "energy_above_hull_meV_per_atom": 9, "magnetic_order": "none"}, "notes_on_the_results": {"notes": ["VASP then ran HSE06 on five of the defect's structures and on the perfect cell, with the atoms held. Those are the states that were stable in r²SCAN or might become so, and the hybrid hasn't tested any other charge. The valence-band top is the perfect cell's highest level, moved by r²SCAN's step from its k-point to the true top, and the gap of 6.0 eV is HSE06's by our DFT code.", "As the Fermi level rises through the gap, the defect's charge goes from +3 to +1, then −1. (+3/+1) lies 0.97 eV above the valence-band top and 5.03 eV below the conduction-band bottom. It takes more than one electron at once (negative U), and there the charge +2 lies 0.16 eV higher. (+1/−1) lies 1.35 eV above the valence-band top and 4.64 eV below the conduction-band bottom. It takes more than one electron at once (negative U), and there the charge 0 lies 0.39 eV higher.", "Counting from the valence-band top, the study from r²SCAN's energies, in the same gap, has (+3/+2) at 0.85 eV; (+2/+1) at 0.86 eV; (+1/−1) at 1.28 eV.", "At a charge of −1, it has 1 Ca at 2.56 Å and 5 Sr at 2.64 to 2.87 Å, where F had 1 Ca at 2.43 Å and 5 Sr at 2.47 to 2.77 Å. At a charge of +1, it has 1 O at 1.73 Å, 1 Ca at 2.54 Å and 2 Sr at 2.66 to 2.70 Å, where F had 1 Ca at 2.43 Å and 5 Sr at 2.47 to 2.77 Å (of which 3 Sr are now 2.90 to 3.41 Å away), and lies 0.8 Å off the site. At a charge of +3, it has 2 O at 1.62 Å and 2 Sr at 2.58 to 2.64 Å, where F had 1 Ca at 2.43 Å and 5 Sr at 2.47 to 2.77 Å (of which 3 Sr are now 2.97 to 3.90 Å away and 1 Ca is now 2.99 Å away), and lies 1.2 Å off the site, and 2 Sr atoms have moved 0.6 to 0.7 Å away from the defect's site.", "At a charge of +2, HSE06 leaves a force of 0.7 eV/Å, net of any in the perfect cell, on an atom of a localised state that misses being stable by 0.16 eV, so that state might gain up to some tenths of an eV by relaxing.", "In the study in r²SCAN, the last hole at a charge of +3 is bound hardly more deeply, if at all, than one that traps itself in the perfect crystal, which gains 0.77 eV with its self-interaction avoided. So it may belong or pass to the host, and that charge may not be stable. HSE06 often makes so wide a gap too narrow, by a few tenths of an eV or, in the widest, by over 2 eV, so levels may lie further from one edge or both than is given, and one just inside the true gap may be missed."], "on_the_method": {"known_error": "Only two deep acceptors' levels were checked, which were 0.06 and 0.13 eV deeper than measured."}}, "run_times": {"this_property": ["Our DFT code, r²SCAN single point (18 atoms, 36 k-points): 14 s on 4 vCPUs (Intel Xeon).", "Our DFT code, HSE06 single point with band energies (18 atoms, 3×3×3 k-mesh, bands at 2 k-points): 69 s on 16 vCPUs (Intel Xeon).", "Our DFT code, r²SCAN single point with band energies (18 atoms, 75 k-points, bands at 4 k-points): 16 s on 4 vCPUs (Intel Xeon).", "Our DFT code, r²SCAN DFPT Γ-point phonons, permittivity and Born charges with their ground state (18 atoms, 36 k-points, further k-points of its own for the field's response): 35 s on 16 vCPUs (AMD EPYC).", "pydefect, finite-size charge corrections, 24 runs: 2 to 3 s each on 4 vCPUs (AMD EPYC), summing to 60 s.", "Its runs, timed or not, include those on the perfect crystal, and the semilocal search for the defect's structures."]}}